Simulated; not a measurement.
{"formula": "BiAlTe3", "space_group": "P2_1/m", "property": "electric field gradients and quadrupole couplings", "method": {"name": "r²SCAN+rVV10", "program": "dft", "known_error": "In our tests on 74 crystals, 83 quadrupole couplings of various elements lay typically 10% from the measured ones, and within 25% four times in five, though small ones can be far off."}, "notes": ["The gradients are for atoms at rest. Vzz is the tensor's principal value of largest size. A coupling is the size of eQVzz/h, for the isotope's tabulated quadrupole moment Q (Stone, IAEA, INDC(NDS)-0833, 2021, and for Bi arXiv:2503.19488). A site's number counts its element's sites in the structure's order. The gradients are calculated with harder PAW data than usual, which can change the gradients at elements other than Bi by about a tenth.", "Spin–orbit coupling is left out, which can move the gradients at and beside Bi and Te. In our tests it moved some heavy elements' by next to nothing, and Bi's in Bi₂Se₃ by over half.", "The remaining notes are on the crystal's structure and ground state.", "The ground state's two gaps alone don't show whether spin–orbit coupling has inverted the bands.", "Without spin–orbit coupling, the gap in r²SCAN+rVV10 of a compound of Pb, Bi or Po can be far wider than the real one, as it is in PbTe and Bi₂Te₃.", "With spin–orbit coupling a gap in r²SCAN+rVV10 is usually too narrow, unless the bands are inverted, so it needn't be nearer the real one than the gap without."], "caution": "Some of these results are doubtful; see the notes after them.", "structure": {"cell": {"a": 8.189, "b": 4.144, "c": 10.801, "beta": 91.36}, "sites": [["Bi", "2e", 0.2114, 0.25, 0.0672], ["Al", "2e", 0.4517, 0.25, 0.6162], ["Te", "2e", 0.0098, 0.25, 0.8193], ["Te", "2e", 0.5026, 0.25, 0.8487], ["Te", "2e", 0.7193, 0.25, 0.4773]], "relaxed_in": "r²SCAN+rVV10", "starting_structure": "a calculated one from the Alexandria database"}, "values": {"sites": {"Bi": {"Vzz_1e21_V_per_m2": 8.84, "asymmetry": 0.78, "Vzz_axis": "towards a neighbouring Te", "isotope": "209Bi", "quadrupole_coupling_size_MHz": 90.2, "highest_NQR_line_MHz": 14.3}, "Al": {"Vzz_1e21_V_per_m2": -1.67, "asymmetry": 0.05, "isotope": "27Al", "quadrupole_coupling_size_MHz": 5.93, "highest_NQR_line_MHz": 1.78}, "Te1": {"Vzz_1e21_V_per_m2": -6.76, "asymmetry": 0.2}, "Te2": {"Vzz_1e21_V_per_m2": 20.0, "asymmetry": 0.79}, "Te3": {"Vzz_1e21_V_per_m2": 9.3, "asymmetry": 0.86}}}, "ground_state": {"method": "r²SCAN+rVV10", "program": "dft", "energy_above_hull_meV_per_atom": 99, "magnetic_order": "none"}, "notes_on_the_results": {"notes": ["By Löwdin's projections, Bi's p orbital along the axis of Vzz holds 0.84 electrons, and the two across it 0.86 each on average. These counts move charge from anions to cations, so they compare only between sites with like neighbours, and to about 0.03 electron. In our tests an imbalance of under 0.2 electron followed the gradient poorly.", "Where the asymmetry is near 1, Vzz's sign and axis say little."]}, "run_times": {"this_property": ["r²SCAN+rVV10 single point with electric field gradients (10 atoms, 120 k-points, 800 eV cutoff): 31 s on 16 vCPUs (AMD EPYC).", "r²SCAN+rVV10 single point (10 atoms, 120 k-points): 12 s on 16 vCPUs (AMD EPYC).", "Together these used 11 vCPU-minutes."]}}